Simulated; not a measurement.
{"formula": "Ni3Pt2", "space_group": "P-1", "property": "electric field gradients and quadrupole couplings", "method": {"name": "r²SCAN", "program": "our DFT code", "known_error": "These runs use our DFT code's usual PAW data, as the ground state did."}, "notes": ["The gradients are for atoms at rest. Vzz is the tensor's principal value of largest size. A coupling is the size of eQVzz/h, for the isotope's tabulated quadrupole moment Q (Stone, IAEA, INDC(NDS)-0833, 2021). A site's number counts its element's sites in the structure's order.", "Spin–orbit coupling is left out, which can move the gradients at and beside Pt. In our tests it moved some heavy elements' by next to nothing, and Bi's in Bi₂Se₃ by over half.", "The gradients are those of the magnetic state, whose order, uneven filling of the orbitals or slight distortion can give a site a gradient or an asymmetry that the structure's symmetry forbids. Where it makes a site's atoms differ, the largest is given. An NQR line leaves out the hyperfine field of that order, which would split it.", "The remaining notes are on the crystal's structure and ground state.", "r²SCAN can give a metal moments that are too large, or that the real one lacks, and can choose the wrong order."], "caution": "Some of these results are doubtful; see the notes after them.", "structure": {"cell": {"a": 4.533, "b": 5.306, "c": 5.814, "alpha": 103.12, "beta": 96.97, "gamma": 107.3}, "sites": [["Ni", "2i", 0.1039, 0.4534, 0.2135], ["Ni", "2i", 0.2972, 0.8349, 0.5958], ["Ni", "2i", 0.3041, 0.3597, 0.5976], ["Pt", "2i", 0.1014, 0.9562, 0.2239], ["Pt", "2i", 0.4862, 0.7415, 0.9961]], "relaxed_in": "r²SCAN", "starting_structure": "a calculated one from the Alexandria database"}, "values": {"sites": {"Ni1": {"Vzz_1e21_V_per_m2": -1.42, "asymmetry": 0.96, "isotope": "61Ni", "quadrupole_coupling_size_MHz": 5.56, "highest_NQR_line_MHz": 3.18}, "Ni2": {"Vzz_1e21_V_per_m2": -1.77, "asymmetry": 0.89, "isotope": "61Ni", "quadrupole_coupling_size_MHz": 6.93, "highest_NQR_line_MHz": 3.89}, "Ni3": {"Vzz_1e21_V_per_m2": -1.56, "asymmetry": 0.88, "isotope": "61Ni", "quadrupole_coupling_size_MHz": 6.12, "highest_NQR_line_MHz": 3.43}, "Pt1": {"Vzz_1e21_V_per_m2": 2.98, "asymmetry": 0.61, "Vzz_axis": "at 19° to its shortest bond (to Ni)"}, "Pt2": {"Vzz_1e21_V_per_m2": -4.45, "asymmetry": 0.75, "Vzz_axis": "along b (towards a neighbouring Pt)"}}}, "ground_state": {"method": "r²SCAN", "program": "our DFT code", "energy_above_hull_meV_per_atom": 39, "magnetic_order": "ferromagnetic"}, "notes_on_the_results": {"notes": ["By Löwdin's projections in our DFT code, Pt1's d orbitals hold 9.05 electrons, and dxy + dx²−y² − (dxz + dyz)/2 − dz² is −0.01, with z along the axis of Vzz; Pt2's d orbitals hold 9.02 electrons, and dxy + dx²−y² − (dxz + dyz)/2 − dz² is +0.04, with z along the axis of Vzz. These counts move charge from anions to cations, so they compare only between sites with like neighbours, and to about 0.03 electron. A positive imbalance makes Vzz more positive, but uneven p orbitals, which aren't counted, often outweigh it.", "The gradient at Pt1 and Pt2 is what is left of large parts that cancel.", "The gradient at Ni1, Ni2 and Ni3 is less sure than the known error says. In our repeats of gradients over 0.3 × 10²¹ V/m² that passed our other checks, our DFT code's and VASP's sizes differed by over a quarter at 17 of 48 sites of Ni, against 4% of the sites of most other elements.", "At Ni1, Ni2 and Ni3, a coarser mesh of k-points may change the gradient by up to a quarter, or by 0.04 × 10²¹ V/m² where it is small.", "We haven't compared a gradient at Pt1 and Pt2 with measurement, so the known error doesn't cover it.", "Where the asymmetry is near 1, Vzz's sign and axis say little."]}, "run_times": {"this_property": ["Our DFT code, r²SCAN single point with electric field gradients (10 atoms, 3,432 k-points, spin-polarised): 4.6 min on 60 vCPUs (Intel Xeon).", "Our DFT code, r²SCAN single point with electric field gradients on a coarser k-mesh as a check (10 atoms, 1,512 k-points, spin-polarised): 7.4 min on 16 vCPUs (Intel Xeon).", "Our DFT code, r²SCAN single point (10 atoms, 770 k-points, spin-polarised): 3.8 min on 16 vCPUs (AMD EPYC).", "Together these used 7.6 vCPU-hours."]}}